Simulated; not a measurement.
{"formula": "ScWSi", "space_group": "Pnma", "property": "Bader charges", "method": {"name": "r²SCAN, with Bader's analysis of the density", "program": "our DFT code", "known_error": "In our tests on over 100 crystals, our DFT code's and VASP's mean charges of an element differed by 0.01 e in the median, and by about 0.3 e at most, in perchlorates, where our DFT code's match a calculation with all the electrons."}, "notes": ["A Bader charge is not an oxidation state: in a salt it's usually smaller, and in an alloy it also counts how the atoms share the space.", "Our own script averages the atoms' charges, and gives any maximum of the density on a bond between two like atoms of a non-metal or metalloid to those atoms.", "Electrons between the atoms, as in an electride, count as an atom's unless the density has a maximum there.", "The values leave out spin–orbit coupling."], "values": {"mean_charges_e": {"Sc": 1.51, "W": -0.28, "Si": -1.23}, "mean_basin_volumes_Å3": {"Sc": 10.8, "W": 20.1, "Si": 19.6}}, "structure": {"cell": {"a": 7.009, "b": 3.535, "c": 8.159}, "sites": [["Sc", "4c", 0.0418, 0.25, 0.1641], ["W", "4c", 0.1263, 0.25, 0.5567], ["Si", "4c", 0.2583, 0.25, 0.8586]], "relaxed_in": "r²SCAN", "starting_structure": "a calculated one from the Open Quantum Materials Database"}, "ground_state": {"method": "r²SCAN", "program": "our DFT code", "energy_above_hull_meV_per_atom": 4, "magnetic_order": "none"}, "run_times": {"this_property": ["Our DFT code, r²SCAN single point with Bader charges (12 atoms, 432 k-points): 57 s on 4 vCPUs (AMD EPYC)."]}}